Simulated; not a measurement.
{"formula": "Ni4Pd", "space_group": "Immm", "property": "relaxed structure and formation energy", "method": {"name": "r²SCAN", "program": "dft", "known_error": "On magnetic metals in our tests, it missed measured formation enthalpies by 0.08 eV per atom and volumes by 2% on average. Its competing phases and elements may have used one too. Put on one zero, their energies agreed within 0.13 meV per atom in nine of ten, but about one magnetic run in fifty ended in another state."}, "notes": ["A learned potential took the relaxation's first steps, and DFT finished it. No distortion of lower symmetry was looked for, except any that an order of spins or orbitals brings, so the crystal may be unstable against one.", "The hull is built from a list of measured and predicted phases of these elements, in the same method. Most of those were relaxed by a learned potential and then loosely by DFT, which in a few left the potential's cell as it was.", "In our tests the cohesive energies of 22 transition metals missed by 0.4 eV per atom on average, and a compound carries its elements' errors in proportion.", "The states at the Fermi level are averaged over about 0.1 eV.", "A label such as Ni1 counts that element's sites, in the structure's order.", "The formation energy is relative to ferromagnetic fcc Ni and fcc Pd (ferromagnetic in r²SCAN, unlike the real metal; the moments lower it by about 10 meV per atom).", "Our list of phases has no other structure of this formula, so none was compared.", "r²SCAN can give a metal moments that are too large, or that the real one lacks, and can choose the wrong order."], "values": {"formation_energy_eV_per_atom": 0.036, "energy_above_hull_meV_per_atom": 42, "cohesive_energy_eV_per_atom": 4.51, "band_gap_eV": 0.0, "states_at_fermi_level_per_eV_per_atom": 1.2, "unenhanced_sommerfeld_coefficient_mJ_per_K2_per_mol_of_atoms": 2.84, "density_g_per_cm3": 9.84, "volume_Å3_per_atom": 11.51, "magnetic_order": "ferromagnetic", "kind_of_order_is_decided_in_this_method": true, "net_moment_μB_per_formula_unit": 3.39, "dimensions_of_bonding": 3, "is_polar": false, "nearest_neighbours_Å": {"Ni–Ni": 2.41, "Pd–Pd": 2.57}, "neighbours": {"Ni1": "11 Ni at 2.41 to 2.57 Å and 1 Pd at 2.60 Å [cuboctahedron]", "Ni2": "8 Ni at 2.41 to 2.82 Å and 4 Pd at 2.58 Å [cuboctahedron]", "Pd": "2 Pd at 2.57 Å and 10 Ni (8 at 2.58 and 2 at 2.60 Å) [cuboctahedron]"}, "lowest_mixture_of_other_formulas": [{"formula": "Ni", "share_of_atoms": 0.733}, {"formula": "NiPd3", "space_group": "P4/mmm", "share_of_atoms": 0.267, "formation_energy_eV_per_atom": -0.023, "structure_is_by_analogy": true}], "energy_above_that_mixture_meV_per_atom": 42}, "structure": {"cell": {"a": 2.568, "b": 3.489, "c": 12.851}, "sites": [["Ni", "4i", 0, 0, 0.2026], ["Ni", "4i", 0, 0, 0.3904], ["Pd", "2a", 0, 0, 0]], "relaxed_in": "r²SCAN", "before_relaxation": {"source": "a calculated one from the Alexandria database", "space_group": "Immm", "cell": {"a": 2.59, "b": 3.54, "c": 12.959}, "sites": [["Ni", "4i", 0, 0, 0.2028], ["Ni", "4i", 0, 0, 0.3911], ["Pd", "2a", 0, 0, 0]]}}, "notes_on_the_results": {"notes": ["The relaxed crystal is itself among the listed phases, one from Alexandria."]}, "run_times": {"relaxation_and_ground_state": ["The learned potential PET-OMat, first guess at the structure, which DFT may not use (5 atoms): 13 s on 4 vCPUs (AMD EPYC).", "r²SCAN single point, 7 runs (5 atoms): from 8 s (160 k-points, spin-polarised) to 35 s (1,620 k-points, spin-polarised) on 4 vCPUs (AMD EPYC), summing to 2.2 min.", "r²SCAN single point, 13 runs (spin-polarised): from 7 s (10 atoms, 480 k-points, light settings) to 24 s (10 atoms, 780 k-points) on 16 vCPUs (AMD EPYC), summing to 2.7 min.", "r²SCAN relaxation, 4 runs (spin-polarised): from 10 s (5 atoms, 640 k-points, 6 steps) to 21 s (10 atoms, 400 k-points, 6 steps) on 16 vCPUs (AMD EPYC), summing to 61 s.", "r²SCAN single point (5 atoms, 972 k-points, spin-polarised, light settings): 4.0 min on 4 vCPUs (AMD EPYC).", "r²SCAN single point, 6 runs (spin-polarised, light settings): from 14 s (10 atoms, 486 k-points) to 49 s (5 atoms, 972 k-points) on 16 vCPUs (AMD EPYC), summing to 2.3 min.", "r²SCAN single point with band energies (5 atoms, 1,620 k-points, bands at 591 k-points, spin-polarised): 20 s on 16 vCPUs (AMD EPYC).", "Together these used 2.1 vCPU-hours."]}}